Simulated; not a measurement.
{"formula": "GeP4", "space_group": "P2_1/c", "property": "orbital make-up of the electronic states", "method": {"name": "r²SCAN, with Löwdin's projections of the states", "program": "our DFT code", "known_error": "In our tests on 61 crystals, our DFT code and VASP agreed within 0.05 eV on a centre and 1 point on a share nine times in ten, but another choice of orbitals often changes a share by 10 to 60% of itself, and typically moves a centre by 0.1 eV, or by 0.3 for an early metal's d and 0.7 for a metal's p."}, "notes": ["Our DFT code projects the states on free atoms' orbitals, made orthogonal by Löwdin's method, and our own script averages over energy, so counts and shares are approximate.", "A shell's centre is the mean energy of the middle 80% of its filled states, over all its element's atoms, and its marks are the means around their 10% and 90% points. Its count includes its share of the bonds, so a formally empty shell has one too.", "Energies are from the Fermi level, and states are counted down to −17 eV. A shell may have gaps between its marks, so its centre is a mean and needn't be a level. Weight in a distant band can pull a mark far out, and the centre too.", "Densities of states are of both spins, and are converged to about 5%, except beside narrow peaks and in dips. Those at the Fermi level are averaged over about 0.1 eV, so beside a steep edge they take in its tail.", "The rest of the states lies in shells that aren't named, such as most elements' outer s, or in no orbital, as between the atoms."], "structure": {"cell": {"a": 5.296, "b": 4.782, "c": 7.869, "beta": 97.57}, "sites": [["Ge", "2a", 0, 0, 0], ["P", "4e", 0.2528, 0.2066, 0.7544], ["P", "4e", 0.4, 0.6183, 0.0976]], "relaxed_in": "r²SCAN", "starting_structure": "a calculated one from the Alexandria database"}, "values": {"filled_shells": {"Ge 4s": {"electrons_per_atom": 1.8, "centre_eV": -7.73, "lower_mark_eV": -11.9, "upper_mark_eV": -1.1}, "Ge 4p": {"electrons_per_atom": 2.1, "centre_eV": -5.05, "lower_mark_eV": -11.3, "upper_mark_eV": -2.2}, "P 3p": {"electrons_per_atom": 3.4, "centre_eV": -5.3, "lower_mark_eV": -11.1, "upper_mark_eV": -1.8}}, "states_at_the_fermi_level_per_eV_per_atom": 0.19, "mean_states_per_eV_per_atom_in_ranges_from_the_fermi_level": {"−1.5 to 0 eV": 0.22, "−0.3 to 0 eV": 0.15, "0 to 0.3 eV": 0.23, "0 to 1.5 eV": 0.46}, "shares_at_the_fermi_level_percent": {"P 3p": 59, "Ge 4p": 11, "Ge 4s": 8, "the rest": 22}, "states_at_the_fermi_level_per_eV_per_atom_of_its_element": {"Ge 4s": 0.075, "Ge 4p": 0.1, "P 3p": 0.14}}, "ground_state": {"method": "r²SCAN", "program": "our DFT code", "energy_above_hull_meV_per_atom": 145, "magnetic_order": "none"}, "notes_on_the_results": {"notes": ["Within 1.5 eV of the Fermi level the density of states, per eV and atom and averaged over about 0.1 eV, is highest (0.60) at the upper end of that range. Within 1.5 eV of the Fermi level it is lowest (0.14) at −0.25 eV."]}, "run_times": {"this_property": ["Our DFT code, r²SCAN single point with density of states (10 atoms, 280 k-points, 1,638-point k-mesh for the density of states): 27 s on 16 vCPUs (AMD EPYC)."]}}